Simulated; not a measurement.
{"formula": "Sr2AuZn4Si3", "space_group": "P-4m2", "property": "Mössbauer parameters", "of": {"nucleus": "197Au"}, "method": {"name": "r²SCAN", "program": "dft", "known_error": "Those of linear gold(I) were 11 to 38% too small, and those of square-planar gold(III) up to 1.9 mm/s off, most of all where the measured one is near zero."}, "notes": ["Spin–orbit coupling is left out, which can move the gradients at and beside Au. In our tests it moved some heavy elements' by next to nothing, and Bi's in Bi₂Se₃ by over half.", "The line was fitted to shifts from −1.47 to +2.45 mm/s, so one outside that range may be further off."], "values": {"sites": {"Au": {"isomer_shift_mm_per_s": null, "quadrupole_splitting_mm_per_s": -1.02, "Vzz_1e21_V_per_m2": -9.66, "asymmetry": 0, "Vzz_axis": "along c"}}}, "structure": {"cell": {"a": 4.254, "c": 10.682}, "sites": [["Sr", "2g", 0, 0.5, 0.2539], ["Au", "1a", 0, 0, 0], ["Zn", "1c", 0.5, 0.5, 0.5], ["Zn", "1d", 0, 0, 0.5], ["Zn", "2g", 0, 0.5, 0.862], ["Si", "1b", 0.5, 0.5, 0], ["Si", "2g", 0, 0.5, 0.6316]], "relaxed_in": "r²SCAN", "starting_structure": "a calculated one from the Alexandria database"}, "ground_state": {"method": "r²SCAN", "program": "dft", "energy_above_hull_meV_per_atom": 77, "magnetic_order": "none"}, "notes_on_the_results": {"notes": ["The parameters are for atoms at rest. Velocities are for the γ ray of 77.3 keV. The splitting has the sign of eQVzz, for the ground level's tabulated quadrupole moment Q of +547 mb (Stone, IAEA, INDC(NDS)-0833, 2021).", "At Au the isomer shift comes out as +3.29 mm/s.", "At Au, a coarser mesh of k-points changes the quadrupole splitting by 0.06 mm/s.", "By Löwdin's projections in the DFT code, Au's d orbitals hold 9.68 electrons, and dxy + dx²−y² − (dxz + dyz)/2 − dz² is 0.00, with z along the axis of Vzz. These counts move charge from anions to cations, so they compare only between sites with like neighbours, and to about 0.03 electron. A positive imbalance makes Vzz more positive, but uneven p orbitals, which aren't counted, often outweigh it.", "The isomer shift is against a source in Pt, from the density at the nucleus by a straight line that is fitted to the measured shifts of 12 sites. It misses those by nearly a fifth of their range, so the shift isn't given as a value."]}, "run_times": {"this_property": ["r²SCAN single point with electric field gradients (10 atoms, 1,960 k-points): 2.2 min on 4 vCPUs (Intel Xeon).", "r²SCAN single point with electric field gradients on a coarser k-mesh as a check (10 atoms, 968 k-points): 31 s on 4 vCPUs (Intel Xeon).", "r²SCAN single point (10 atoms, 432 k-points): 35 s on 4 vCPUs (AMD EPYC).", "Together these used 13 vCPU-minutes."]}}